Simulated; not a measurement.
{"formula": "C16H48Si8", "space_group": "P-1", "property": "refractive index and optical absorption", "method": {"name": "r²SCAN+rVV10 by independent particles, moved to HSE06's gap, without excitons, local fields, phonons or spin–orbit coupling", "program": "dft", "known_error": "In our tests on three crystals of molecules or rare-gas atoms the refractive index was 6 to 9% too high, partly because their relaxed cells are denser than the measured ones."}, "notes": ["The onsets rest on HSE06's gap, which is too narrow in such crystals, and leave out excitons, which lower a real edge and so take back much of that error, or reverse it. In our two tests, that gap lay 0.3 and 0.4 eV above the measured edge of absorption.", "Coordinates of k are in the reciprocal axes of the conventional cell.", "The remaining notes are on the crystal's structure and ground state.", "In a crystal of molecules, the gap in r²SCAN+rVV10 was typically 35 to 45% narrower than by G₀W₀ in our tests."], "caution": "The crystal's structure or ground state is in some doubt; see the notes after the results.", "values": {"refractive_index_at_long_wavelengths": 1.73, "electronic_permittivity": 2.99, "refractive_index_at_589_nm": 1.77, "refractive_index_at_589_nm_by_polarisation": {"at 30° from b": 1.74, "at 11° from a": 1.75, "at 38° from c": 1.81}, "birefringence_at_long_wavelengths": 0.056, "birefringence_at_589_nm": 0.07, "abbe_number": 27, "onset_of_direct_absorption_at_1_per_μm_eV": 4.97, "onset_above_band_gap_eV": 0.54, "onset_of_direct_absorption_at_10_per_μm_eV": 5.21, "direct_absorption_at_589_nm_per_μm": 0, "efficiency_of_an_ideal_solar_cell_0.5_μm_thick_by_direct_absorption_percent": 0.0}, "structure": {"cell": {"a": 9.007, "b": 9.068, "c": 9.638, "alpha": 78.5, "beta": 80.63, "gamma": 66.67}, "sites": [["Si", "2i", 0.0372, 0.139, 0.0622], ["Si", "2i", 0.022, 0.8839, 0.1618], ["Si", "2i", 0.189, 0.1238, 0.6613], ["Si", "2i", 0.2693, 0.6837, 0.2321], ["C", "2i", 0.1262, 0.1536, 0.4778], ["C", "2i", 0.1121, 0.6804, 0.855], ["C", "2i", 0.2424, 0.3024, 0.6691], ["C", "2i", 0.2458, 0.1431, 0.0589], ["C", "2i", 0.2496, 0.4806, 0.2673], ["C", "2i", 0.3256, 0.7201, 0.3983], ["C", "2i", 0.3748, 0.9321, 0.6867], ["C", "2i", 0.4409, 0.68, 0.0912], ["H", "2i", 0.0259, 0.2706, 0.4579], ["H", "2i", 0.135, 0.4151, 0.6654], ["H", "2i", 0.0879, 0.0591, 0.4604], ["H", "2i", 0.0838, 0.6872, 0.7473], ["H", "2i", 0.1065, 0.5674, 0.917], ["H", "2i", 0.2445, 0.2644, 0.0153], ["H", "2i", 0.2988, 0.2878, 0.7655], ["H", "2i", 0.1607, 0.4745, 0.3579], ["H", "2i", 0.2268, 0.1567, 0.3981], ["H", "2i", 0.2852, 0.1126, 0.166], ["H", "2i", 0.2324, 0.7258, 0.4873], ["H", "2i", 0.328, 0.3166, 0.5778], ["H", "2i", 0.2366, 0.6738, 0.8487], ["H", "2i", 0.2106, 0.456, 0.1757], ["H", "2i", 0.3366, 0.0581, -0.0069], ["H", "2i", 0.3471, 0.8331, 0.3808], ["H", "2i", 0.3534, 0.8284, 0.6658], ["H", "2i", 0.4114, 0.9043, 0.7945], ["H", "2i", 0.4463, 0.417, 0.8749], ["H", "2i", 0.3656, 0.3825, 0.2918], ["H", "2i", 0.421, 0.6593, 0.9892], ["H", "2i", 0.4599, 0.7942, 0.074], ["H", "2i", 0.4383, 0.621, 0.4297], ["H", "2i", 0.4774, -0.0567, 0.6131]], "relaxed_in": "r²SCAN+rVV10", "starting_structure": "a calculated one from the Materials Project"}, "ground_state": {"method": "r²SCAN+rVV10", "program": "dft", "energy_above_hull_meV_per_atom": 57, "magnetic_order": "none"}, "notes_on_the_results": {"notes": ["Every transition is moved up by 0.67 eV, which makes the least direct gap 4.46 eV, as in HSE06. That is also its band gap, to within 0.02 eV.", "The transition across r²SCAN+rVV10's least direct gap, at the zone-boundary point k = (0.5, 0, 0), is forbidden or nearly so: its Kane energy 2|p|²/m is under 0.01 eV. The first transition at that point whose mean Kane energy is 1 eV or more lies 0.79 eV higher.", "Direct absorption that is under 1 per μm, but can still matter in a thick piece, begins at the least direct gap of 4.46 eV.", "Some polarisation reaches 1 per μm at 4.79 eV, and at 5.50 eV all of them do, a spread of 0.71 eV. The first polarisation lies at 8° from c and the last nearly perpendicular to the bc plane, 84° apart. In between, the strongest absorption falls back to 0.26 per μm, at 5.09 eV.", "Up to 11 eV, the mean ε₂, smoothed by 0.1 eV, has peaks of 3.8 at 5.3 eV, 4.1 at 6.8 eV and 2.3 at 8.9 eV.", "The remaining notes are on the crystal's structure and ground state.", "The crystal's relaxation moved far from the starting structure."]}, "run_times": {"this_property": ["HSE06 single point with band energies (72 atoms, 8 k-points, bands at 5 k-points): 2.1 min on 32 vCPUs (Intel Xeon).", "r²SCAN+rVV10 single point with independent-particle optics (72 atoms, 3×3×3 k-mesh, 244 bands, k·p interpolation between the k-points): 63 s on 16 vCPUs (Intel Xeon).", "r²SCAN+rVV10 single point with independent-particle optics (72 atoms, 3×3×3 k-mesh, 1 k-point for the optics, 108 empty bands): 38 s on 16 vCPUs (Intel Xeon).", "Together these used 94 vCPU-minutes."]}}